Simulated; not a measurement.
{"material": "amorphous SiO₂/largely crystalline HfO₂ with an oxide layer of 75% Tc and 25% Te", "family": "dipole layers between amorphous silica and largely crystalline hafnia", "design": {"dopant": "Te", "codopant": "Tc", "share": 75}, "added_cations_1e14_per_cm2": {"Tc": 5.44, "Te": 1.81}, "method": "Learned potentials made this structure. NEP89 quenched the two films, and PET-MAD relaxed them, and then, with every mass set to 25 u, melted the middle of the stack at 5000 K, held it at 3200 K for 4.5 ps, cooled it to 1400 K in 9 ps and then to 100 K, and relaxed it. r²SCAN at 500 eV (PAW, Γ point, dipole correction) then relaxed it for up to 12 steps, towards 0.12 eV/Å. Atoms tagged 0 stayed where the potentials put them, and those tagged 2 moved as one body. The undoped stacks' and crystalline oxides' values were calculated beforehand in the DFT code, with the same PAW files. A threshold shift is the vacuum step of a blank, which is the same stack with a layer of HfO₂, less this stack's. In trials with Tc alone, no chain of bonds joined the silica to the hafnia in 8 of 11 cells. The shift of such a cell is that of two separate faces with the oxide between them, and not of a bonded gate stack.", "check_against_measurements": "This method missed its check: for six elements, differences between mean shifts were 0.32 V off, where 0.25 was allowed and predicting no change gives 0.44. That supports a large change's direction, and not its size. The other quantities are unchecked. No measured shift was compared for Tc. No measured shift was compared for Te.", "limits": "There is no silicon channel, gate metal or fixed charge, and the layer was put at the interface by hand. The potentials have no explicit long-range electrostatics. PET-MAD's energies favour large dipoles more than r²SCAN's do, so it probably exaggerates differences between layers. The slab's free faces can set its gap. The melt's height is fixed by an assumed volume for each oxide, which the added thickness mostly repeats.", "note": "This is one small glass. Its step scatters from glass to glass by 0.6 to 1.2 V, depending on the layer, so only the mean of many is a prediction. A state's shares are as the DFT code divides it among the atoms, and another division would give other shares.", "zero_of_the_shifts": "The blank only adds HfO₂ to HfO₂, which should shift nothing, yet its vacuum step lies 0.26 ± 0.05 V from that of the stack with no layer, for an unknown cause. So the zero of these shifts is unsure by about that much, and those from the blank were mostly more negative than the measured ones.", "r2SCAN": {"vacuum_step_hafnia_less_silica_eV": -0.446, "slab_gap_eV": 0.438, "highest_filled_state_shares": {"O": 0.95, "Si": 0.0, "Hf": 0.05, "Te": 0.0, "Tc": 0.0}, "lowest_empty_state_shares": {"O": 0.49, "Si": 0.0, "Hf": 0.03, "Te": 0.0, "Tc": 0.48}, "threshold_shift_V": -1.172, "largest_force_left_eV_per_angstrom": 0.117, "dopants": {"Tc": {"effective_coordination_number": 4.17, "oxygen_bond_angstrom": 1.745, "share_of_its_oxygens_on_Si": 0.07, "share_of_its_oxygens_on_Hf": 0.52}, "Te": {"effective_coordination_number": 2.94, "oxygen_bond_angstrom": 1.874, "share_of_its_oxygens_on_Si": 0.33, "share_of_its_oxygens_on_Hf": 0.67}}, "Si_O_Si_bridges": 44, "oxygens_on_one_Si": 8, "O_O_bonds": 0}, "structure_from_the_learned_potentials": {"cell_angstrom": [10.5, 10.5, 32.0], "elements": "O O O O O O Si Si O Si Si O Si Si O O O Si O O O O O Si O Si O O O O O O Si O O Si Si Si O Si O O O O Si O O O Si O O Si Si Si O Si O O O Si O Si O O O Si O O O Si O O O Hf O Hf O O Hf O O O O O Hf Hf O O O O O O Hf O Hf O O O O Hf O O O O O O Hf Hf Hf Hf O O Hf O O O Hf Hf O O O Hf O O O Hf Hf Hf O Hf O O O Hf Hf O O Hf O O O O O Hf Te O Tc O O O O O Tc O O O O Tc O O O O O O Tc O Tc O O O O O Te Tc O O O", "tags": "010010110101110000001111100001100101110110010101000011100010001111111111211221122212122212112112111122211112121122222122212122222121121112112111111111111111111111111111111111111", "positions_angstrom": [[6.141, 8.973, 7.525], [7.942, 6.22, 17.767], [9.391, 1.949, 9.285], [10.166, 5.298, 6.479], [0.811, 7.692, 10.049], [6.963, 2.756, 8.638], [8.316, 3.21, 9.436], [2.473, 7.752, 12.788], [1.742, 6.793, 5.707], [4.562, 8.524, 10.608], [8.683, 5.002, 7.085], [8.937, 0.289, 11.337], [7.848, 3.335, 12.613], [0.487, 3.647, 16.713], [5.403, 3.307, 6.68], [3.148, 7.397, 7.884], [1.824, 9.548, 8.208], [3.17, 6.574, 6.479], [3.683, 3.306, 8.658], [4.172, 9.455, 9.274], [6.163, 8.689, 10.986], [1.334, 3.734, 12.884], [8.885, 7.777, 11.227], [3.512, 3.532, 10.26], [4.374, 6.959, 10.255], [0.199, 6.823, 6.229], [8.494, 9.266, 6.801], [4.538, 7.1, 5.751], [6.724, 8.22, 5.23], [3.466, 2.117, 11.066], [2.576, 6.144, 12.457], [7.877, 6.436, 6.864], [0.592, 8.653, 8.795], [2.157, 4.364, 10.538], [10.077, 9.801, 9.278], [9.04, 0.407, 9.747], [10.474, 7.384, 11.412], [8.352, 8.291, 14.188], [7.638, 0.006, 9.039], [7.271, 7.594, 11.538], [7.947, 8.127, 15.758], [3.407, 5.007, 6.731], [8.854, 4.558, 8.659], [0.138, 5.776, 11.613], [5.357, 8.448, 6.168], [4.108, 2.654, 13.901], [4.016, 9.436, 6.51], [0.26, 3.196, 15.198], [8.147, 7.855, 6.019], [7.968, 3.675, 6.4], [6.979, 1.038, 6.692], [7.304, 10.127, 7.513], [0.06, 3.042, 13.625], [5.378, 5.717, 10.146], [8.634, 9.844, 13.756], [4.506, 4.257, 7.646], [0.11, 7.644, 7.631], [5.345, 5.358, 8.56], [7.196, 7.663, 13.166], [3.329, 9.028, 7.959], [9.567, 7.525, 5.251], [6.842, 2.643, 7.028], [7.864, 3.451, 10.981], [9.278, 3.871, 13.116], [3.525, 8.652, 11.883], [8.9, 0.674, 12.898], [4.776, 4.381, 10.855], [2.484, 0.549, 13.328], [6.779, 6.178, 10.851], [1.543, 5.017, 11.893], [2.845, 7.851, 14.378], [0.93, 8.195, 12.476], [10.339, 3.648, 26.768], [10.248, 8.758, 20.122], [1.429, 7.436, 20.314], [10.337, 10.338, 25.243], [5.088, 9.22, 24.956], [4.591, 0.244, 21.582], [1.504, 6.074, 18.829], [5.087, 6.498, 24.756], [5.088, 3.968, 24.946], [6.836, 3.649, 26.766], [0.256, 2.423, 22.748], [8.587, 9.223, 24.95], [4.968, 6.935, 22.649], [6.837, 5.087, 25.236], [10.34, 6.454, 26.708], [10.335, 1.205, 26.72], [9.085, 10.368, 20.79], [1.587, 9.218, 24.951], [3.145, 7.767, 22.73], [8.413, 7.644, 20.193], [1.587, 7.746, 26.34], [2.655, 2.378, 21.973], [3.507, 4.231, 21.151], [8.588, 3.973, 24.954], [5.125, 0.445, 12.686], [5.112, 5.52, 21.194], [10.495, 0.049, 23.158], [9.523, 6.902, 16.198], [5.095, 1.247, 24.759], [8.588, 6.5, 24.754], [3.334, 8.894, 26.77], [10.216, 5.376, 23.157], [3.394, 5.24, 23.026], [6.211, 3.928, 16.455], [10.11, 4.064, 21.571], [1.588, 2.499, 26.345], [8.433, 6.925, 22.744], [5.087, 7.747, 26.343], [6.841, 1.406, 20.787], [3.873, 9.408, 18.446], [10.34, 5.085, 25.237], [3.338, 6.451, 26.712], [1.592, 6.495, 24.754], [10.336, 8.895, 26.767], [3.337, 10.332, 25.242], [6.302, 3.115, 18.324], [6.837, 6.455, 26.711], [6.838, 8.896, 26.769], [8.589, 1.253, 24.759], [9.023, 1.206, 22.3], [1.589, 3.966, 24.95], [6.826, 5.361, 23.12], [3.339, 3.646, 26.767], [3.338, 5.084, 25.237], [8.587, 7.75, 26.338], [5.089, 2.501, 26.341], [3.34, 1.204, 26.711], [6.729, 4.225, 21.399], [1.584, 1.246, 24.762], [8.214, 3.105, 22.274], [6.772, 7.923, 22.758], [6.838, 10.338, 25.244], [9.435, 1.221, 18.915], [2.256, 0.712, 16.686], [4.899, 8.113, 20.777], [8.588, 2.5, 26.345], [0.569, 8.289, 16.107], [2.854, 10.487, 23.134], [6.842, 1.206, 26.719], [2.178, 3.47, 16.928], [2.404, 1.759, 19.214], [1.513, 6.693, 22.517], [6.662, 5.171, 15.117], [10.221, 7.834, 22.209], [8.692, 6.092, 19.295], [7.057, 0.28, 23.059], [6.699, 4.178, 13.427], [1.482, 4.904, 21.409], [8.464, 5.486, 21.218], [10.45, 10.042, 18.636], [3.789, 1.452, 12.771], [7.426, 4.455, 19.388], [6.596, 9.498, 19.016], [0.313, 5.235, 16.967], [5.341, 2.847, 22.511], [5.83, 1.2, 22.134], [2.558, 6.933, 17.315], [9.613, 7.281, 14.189], [5.193, 3.292, 20.02], [7.621, 1.726, 18.262], [10.354, 2.57, 17.705], [10.282, 1.468, 13.285], [5.206, 8.538, 19.115], [4.596, 1.993, 17.526], [1.628, 1.039, 22.517], [8.472, 5.184, 15.476], [5.446, 7.108, 18.237], [10.196, 5.021, 19.558], [10.082, 7.28, 18.475], [1.323, 0.224, 21.058], [2.397, 8.438, 16.201], [2.87, 1.962, 17.62], [2.92, 4.844, 19.348], [7.701, 1.776, 13.058], [9.798, 2.323, 20.487]]}, "structure_after_r2SCAN": {"cell_angstrom": [10.5, 10.5, 32.0], "elements": "O O O O O O Si Si O Si Si O Si Si O O O Si O O O O O Si O Si O O O O O O Si O O Si Si Si O Si O O O O Si O O O Si O O Si Si Si O Si O O O Si O Si O O O Si O O O Si O O O Hf O Hf O O Hf O O O O O Hf Hf O O O O O O Hf O Hf O O O O Hf O O O O O O Hf Hf Hf Hf O O Hf O O O Hf Hf O O O Hf O O O Hf Hf Hf O Hf O O O Hf Hf O O Hf O O O O O Hf Te O Tc O O O O O Tc O O O O Tc O O O O O O Tc O Tc O O O O O Te Tc O O O", "tags": "010010110101110000001111100001100101110110010101000011100010001111111111211221122212122212112112111122211112121122222122212122222121121112112111111111111111111111111111111111111", "positions_angstrom": [[6.141, 8.973, 7.525], [7.768, 6.481, 17.448], [9.391, 1.949, 9.285], [10.166, 5.298, 6.479], [0.833, 7.711, 10.053], [6.963, 2.756, 8.638], [8.32, 3.21, 9.42], [2.504, 7.819, 12.774], [1.742, 6.793, 5.707], [4.58, 8.536, 10.587], [8.683, 5.002, 7.085], [8.912, 0.338, 11.32], [7.853, 3.442, 12.564], [0.608, 3.856, 16.567], [5.403, 3.307, 6.68], [3.148, 7.397, 7.884], [1.824, 9.548, 8.208], [3.17, 6.574, 6.479], [3.683, 3.306, 8.658], [4.172, 9.455, 9.274], [6.187, 8.725, 10.874], [1.37, 3.795, 12.828], [8.901, 7.828, 11.18], [3.504, 3.572, 10.249], [4.378, 6.966, 10.266], [0.199, 6.823, 6.229], [8.494, 9.266, 6.801], [4.538, 7.1, 5.751], [6.724, 8.22, 5.23], [3.399, 2.159, 11.068], [2.605, 6.208, 12.456], [7.877, 6.436, 6.864], [0.592, 8.653, 8.795], [2.179, 4.459, 10.494], [10.077, 9.801, 9.278], [9.041, 0.411, 9.734], [10.487, 7.445, 11.426], [8.306, 8.43, 14.057], [7.638, 0.006, 9.039], [7.284, 7.646, 11.45], [7.932, 8.244, 15.622], [3.407, 5.007, 6.731], [8.854, 4.558, 8.659], [0.161, 5.842, 11.625], [5.357, 8.448, 6.168], [4.203, 2.742, 13.821], [4.016, 9.436, 6.51], [0.242, 3.316, 15.116], [8.147, 7.855, 6.019], [7.968, 3.675, 6.4], [6.979, 1.038, 6.692], [7.304, 10.127, 7.513], [0.068, 3.139, 13.545], [5.384, 5.727, 10.143], [8.612, 9.985, 13.726], [4.506, 4.257, 7.646], [0.11, 7.644, 7.631], [5.345, 5.358, 8.56], [7.14, 7.795, 13.069], [3.329, 9.028, 7.959], [9.567, 7.525, 5.251], [6.842, 2.643, 7.028], [7.856, 3.499, 10.941], [9.291, 3.972, 13.038], [3.573, 8.702, 11.876], [8.893, 0.795, 12.856], [4.785, 4.39, 10.855], [2.581, 0.591, 13.403], [6.797, 6.209, 10.813], [1.576, 5.096, 11.862], [2.86, 7.931, 14.362], [0.969, 8.276, 12.452], [10.154, 4.068, 26.446], [10.051, 9.072, 19.838], [1.249, 7.84, 20.068], [10.152, 10.758, 24.921], [4.903, 9.64, 24.633], [4.412, 0.525, 21.222], [1.342, 6.341, 18.709], [4.902, 6.918, 24.434], [4.903, 4.388, 24.624], [6.65, 4.069, 26.443], [0.034, 2.85, 22.477], [8.402, 9.643, 24.628], [4.807, 7.354, 22.322], [6.652, 5.507, 24.914], [10.155, 6.874, 26.386], [10.15, 1.625, 26.398], [8.926, 10.744, 20.468], [1.401, 9.638, 24.629], [3.004, 8.202, 22.379], [8.15, 7.968, 19.771], [1.402, 8.166, 26.018], [2.442, 2.838, 21.713], [3.353, 4.574, 20.817], [8.403, 4.393, 24.632], [5.18, 0.522, 12.578], [4.923, 5.885, 20.916], [10.331, 0.458, 22.836], [9.53, 7.042, 15.989], [4.91, 1.667, 24.437], [8.402, 6.92, 24.431], [3.149, 9.314, 26.448], [10.07, 5.772, 22.828], [3.103, 5.67, 22.666], [6.108, 4.206, 16.239], [9.952, 4.441, 21.295], [1.402, 2.919, 26.022], [8.247, 7.328, 22.454], [4.902, 8.167, 26.02], [6.556, 1.802, 20.328], [3.686, 10.016, 18.276], [10.154, 5.505, 24.914], [3.153, 6.872, 26.39], [1.407, 6.915, 24.432], [10.151, 9.315, 26.445], [3.152, 10.752, 24.92], [6.22, 3.326, 18.034], [6.652, 6.875, 26.389], [6.653, 9.316, 26.446], [8.403, 1.673, 24.437], [8.845, 1.604, 22.013], [1.404, 4.386, 24.628], [6.639, 5.78, 22.807], [3.154, 4.066, 26.445], [3.153, 5.504, 24.915], [8.402, 8.171, 26.016], [4.904, 2.921, 26.019], [3.155, 1.624, 26.389], [6.538, 4.599, 21.133], [1.398, 1.666, 24.44], [7.959, 3.455, 21.988], [6.604, 8.348, 22.405], [6.653, 10.758, 24.922], [9.399, 1.517, 18.683], [2.135, 0.945, 16.531], [4.815, 8.428, 20.365], [8.403, 2.92, 26.023], [0.5, 8.485, 15.836], [2.707, 10.906, 22.82], [6.657, 1.626, 26.397], [2.31, 3.675, 16.657], [2.514, 2.121, 19.031], [1.4, 7.091, 22.209], [6.662, 5.412, 14.924], [9.992, 8.232, 21.89], [8.461, 6.385, 19.006], [6.878, 0.716, 22.696], [6.707, 4.326, 13.318], [1.276, 5.355, 20.922], [8.289, 5.852, 20.939], [10.342, 10.292, 18.346], [3.834, 1.504, 12.748], [7.266, 4.821, 19.106], [6.424, 10.072, 18.74], [0.378, 5.443, 16.776], [5.103, 3.202, 22.086], [5.625, 1.542, 21.722], [2.431, 7.298, 17.266], [9.551, 7.398, 13.976], [5.061, 3.702, 19.651], [7.687, 2.096, 17.897], [10.571, 2.83, 17.656], [10.294, 1.567, 13.209], [5.053, 9.083, 18.769], [4.634, 2.114, 17.213], [1.459, 1.46, 22.243], [8.453, 5.314, 15.332], [5.273, 7.82, 17.659], [9.924, 5.31, 19.216], [9.924, 7.512, 18.188], [1.133, 0.72, 20.748], [2.305, 8.708, 16.065], [2.905, 2.149, 17.407], [2.822, 5.124, 19.007], [7.706, 1.896, 13.045], [9.552, 2.718, 20.231]]}, "run_times": ["melt and quench of 2 cells with the learned potential PET-MAD, 64 runs (177 atoms): 2,347 to 5,969 s each on 4 vCPUs (AMD EPYC, Intel Xeon).", "r²SCAN relaxation, 125 runs (177 atoms): 145 to 1,381 s each on 16 vCPUs (AMD EPYC, Intel Xeon).", "HSE06 single point, 3 runs (177 atoms): 746 to 1,164 s each on 16 vCPUs (AMD EPYC)."]}